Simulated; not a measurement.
{"formula": "Sr2Au3GaAl4", "space_group": "P-4m2", "property": "optical response and colour of a metal", "method": {"name": "r²SCAN", "program": "dft", "known_error": "In our tests on 21 metals, its reflectance near 633 nm missed the measured one by 4 percentage points in the median, but by 19 to 28 in copper, TiN and AuAl₂, and in an earlier test by 38 in VN."}, "notes": ["The spectrum is that of independent particles, without local fields or spin–orbit coupling. The free electrons' damping isn't calculated, but taken as 0.1 eV. The transitions between bands are smeared by 0.1 eV, and their lifetimes, which would smooth peaks and dips, are left out.", "A reflectance is a flat surface's at normal incidence, and the colour is that of its mirror reflection in daylight. They and ε are means over polarisations. The film is free-standing and has that mean ε, and the sunlight is AM1.5G. The sphere is far smaller than the wavelength, and a value for a range is a mean over photon energy.", "r²SCAN puts the filled d bands of Au too high, so any transitions from them begin too low, in a true metal by some tenths of an eV.", "The lowest plasmon is taken as the first energy at which ε₁ rises through zero with an ε₂ under 2, or under 5 if that zero is sharp. The strongest peak of energy loss can lie far higher. Over 8 eV ε₁ often grazes zero, so the plasmon can be many eV wide, and another zero could have counted. Its energy hasn't been tested against measurement."], "values": {"unscreened_plasma_energy_of_free_electrons_eV": 5.18, "least_unscreened_plasma_energy_over_polarisations_eV": 3.45, "polarisation_of_plasmon_and_onset": "across c", "lowest_plasmon_eV": 12.38, "interband_onset_eV": null, "reflectance_percent": {"450 nm": 55, "550 nm": 63, "633 nm": 70, "650 nm": 71}, "permittivity_at_633_nm": {"ε1": -13, "ε2": 16}, "interband_ε2": {"0.5 eV": 68, "0.75 eV": 34, "1 eV": 33, "1.25 eV": 22, "1.5 eV": 20, "2 eV": 14, "3 eV": 7.5, "5 eV": 5.6}, "plasmonic_quality_−ε1/ε2_at_633_nm": 0.85, "colour_CIELAB": {"L*": 84, "a*": 2, "b*": 7, "C*": 8}, "sunlight_absorbed_by_an_opaque_piece_percent": 33, "daylight_through_a_10_nm_film_percent": 31, "width_of_hyperbolic_range_eV": 0.0, "absorption_of_a_small_sphere_in_water_um2_per_um3": {"400 to 700 nm": 23, "700 to 1350 nm": 5.0}, "mean_interband_ε2_from_800_to_2500_nm": 31}, "structure": {"cell": {"a": 4.444, "c": 10.707}, "sites": [["Sr", "2g", 0, 0.5, 0.2477], ["Au", "1a", 0, 0, 0], ["Au", "2g", 0, 0.5, 0.6275], ["Ga", "1b", 0.5, 0.5, 0], ["Al", "1c", 0.5, 0.5, 0.5], ["Al", "1d", 0, 0, 0.5], ["Al", "2g", 0, 0.5, 0.8673]], "relaxed_in": "r²SCAN", "starting_structure": "a calculated one from the Alexandria database"}, "ground_state": {"method": "r²SCAN", "program": "dft", "energy_above_hull_meV_per_atom": 7, "magnetic_order": "none"}, "notes_on_the_results": {"notes": ["The free electrons' plasma energy is 5.18 eV (5.9 across c and 3.4 along c). The plasmon is given for light polarised across c, where the crystal conducts best. With the transitions between bands, the lowest plasmon lies at 12.38 eV, where that polarisation's ε₁ rises through zero and ε₂, with the free electrons' part, is 0.98.", "Up to 8 eV, the mean ε₂ of the transitions between bands has a local peak of 28 at 1.7 eV. For light polarised across c, the ε₂ of the transitions between bands is already over 1 at 0.3 eV, the lowest energy that is looked at, so no onset is given. A clear window, in which it stays under 1 just above the plasmon, is looked for only where the plasmon lies under 5 eV.", "At 633 nm, depending on the polarisation, it reflects 71% across c and 69% along c, a contrast of 2 points.", "The absorption of a small sphere of it in water has no strong, clear peak between 0.5 and 5 eV, but rises to 88 μm² per μm³ by 5 eV. The sphere's plasmon needs ε₁ near −3.5 and a small ε₂.", "From 2.96 eV to 3.62 eV, ε₁ is negative for one polarisation and positive for another, and that is the widest of several such stretches. But to count as hyperbolic it has to be larger in size than ε₂ in both, and no such range is 0.05 eV wide. Within that stretch it comes nearest at 3.12 eV, where ε is −4.4 + 7.8i across c and 0.85 + 7.5i along c."]}, "run_times": {"this_property": ["r²SCAN single point with independent-particle optics (10 atoms, 294 k-points, 147-point k-mesh for the optics, 125 bands, k·p interpolation between the k-points): 79 s on 4 vCPUs (AMD EPYC)."]}}